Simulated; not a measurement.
{"material": "amorphous SiO₂/largely crystalline HfO₂ with an oxide layer of Sc", "family": "dipole layers between amorphous silica and largely crystalline hafnia", "design": {"dopant": "Sc", "codopant": null, "share": 50}, "added_cations_1e14_per_cm2": {"Sc": 7.26}, "method": "Learned potentials made this structure. NEP89 quenched the two films, and PET-MAD relaxed them, and then, with every mass set to 25 u, melted the middle of the stack at 5000 K, held it at 3200 K for 4.5 ps, cooled it to 1400 K in 9 ps and then to 100 K, and relaxed it. r²SCAN at 500 eV (PAW, Γ point, dipole correction) then relaxed it for up to 12 steps, towards 0.12 eV/Å. Atoms tagged 0 stayed where the potentials put them, and those tagged 2 moved as one body. The undoped stacks' and crystalline oxides' values were calculated beforehand in the DFT code, with the same PAW files. A threshold shift is the vacuum step of a blank, which is the same stack with a layer of HfO₂, less this stack's.", "check_against_measurements": "This method missed its check: for six elements, differences between mean shifts were 0.32 V off, where 0.25 was allowed and predicting no change gives 0.44. That supports a large change's direction, and not its size. The other quantities are unchecked. Measured with Sc alone, in other stacks: −0.05 V for a whole film of its oxide, with fixed charge taken out (Adachi et al., ECS Transactions 11(4), 157, 2007).", "limits": "There is no silicon channel, gate metal or fixed charge, and the layer was put at the interface by hand. The potentials have no explicit long-range electrostatics. PET-MAD's energies favour large dipoles more than r²SCAN's do, so it probably exaggerates differences between layers. The slab's free faces can set its gap. The melt's height is fixed by an assumed volume for each oxide, which the added thickness mostly repeats.", "note": "This is one small glass. Its step scatters from glass to glass by 0.6 to 1.2 V, depending on the layer, so only the mean of many is a prediction. A state's shares are as the DFT code divides it among the atoms, and another division would give other shares.", "zero_of_the_shifts": "The blank only adds HfO₂ to HfO₂, which should shift nothing, yet its vacuum step lies 0.26 ± 0.05 V from that of the stack with no layer, for an unknown cause. So the zero of these shifts is unsure by about that much, and those from the blank were mostly more negative than the measured ones. This layer's mean shift is negative from the blank and positive from the stack with no layer, so the calculation doesn't show which way it moves a threshold.", "threshold_shift_of_all_cells_V": {"mean": -0.062, "standard_error": 0.065, "cells": 127, "mean_from_the_stack_with_no_layer": 0.209}, "r2SCAN": {"vacuum_step_hafnia_less_silica_eV": -1.744, "slab_gap_eV": 4.153, "highest_filled_state_shares": {"Si": 0.01, "O": 0.93, "Hf": 0.02, "Sc": 0.04}, "lowest_empty_state_shares": {"Si": 0.0, "O": 0.39, "Hf": 0.61, "Sc": 0.0}, "threshold_shift_V": 0.352, "largest_force_left_eV_per_angstrom": 0.085, "dopants": {"Sc": {"effective_coordination_number": 5.01, "oxygen_bond_angstrom": 2.065, "share_of_its_oxygens_on_Si": 0.26, "share_of_its_oxygens_on_Hf": 0.74}}, "Si_O_Si_bridges": 44, "oxygens_on_one_Si": 8, "O_O_bonds": 0}, "structure_from_the_learned_potentials": {"cell_angstrom": [10.5, 10.5, 29.0], "elements": "Si O O O O O O O O O Si Si O Si O O O O O Si O O Si Si Si O O Si O O O O O Si Si Si Si O O O Si O Si O O Si O Si O O O O O O O Si Si O O Si O Si Si O O Si O O O O O Si Hf Hf O Hf Hf O O O Hf O Hf O O O O O O O O O O O Hf Hf O O O O O O O O O O O Hf O O O Hf O Hf Hf O Hf O O Hf O Hf Hf O O Hf O O Hf O O Hf Hf O Hf O O O Hf O Hf O O Hf O Sc O Sc Sc O Sc Sc O Sc O O O O O O Sc O O Sc", "tags": "01001000000011111010000110011010001111010101011010101011001001100001111011121212221222222221112211222112122112121211121212221112211121211112122111111111111111111111", "positions_angstrom": [[1.001, 0.464, 6.453], [0.946, 8.975, 10.052], [0.733, 9.462, 5.826], [10.414, 1.648, 6.112], [2.863, 8.891, 11.947], [9.079, 9.995, 8.79], [3.467, 5.588, 7.665], [7.79, 6.24, 5.465], [2.524, 7.428, 5.84], [0.857, 7.606, 7.778], [3.625, 1.691, 6.917], [9.263, 5.832, 6.048], [1.4, 2.134, 12.53], [4.364, 9.48, 11.974], [6.706, 3.512, 12.005], [9.409, 2.609, 12.253], [7.811, 6.774, 11.48], [1.061, 4.887, 8.015], [10.168, 0.328, 13.297], [0.24, 6.236, 8.408], [2.949, 3.075, 7.403], [9.174, 3.035, 8.145], [0.988, 7.881, 6.176], [9.005, 5.811, 10.931], [3.007, 5.233, 11.026], [4.939, 6.402, 5.517], [7.831, 2.153, 6.087], [0.029, 1.334, 12.115], [2.549, 6.757, 10.544], [4.55, 7.909, 7.597], [5.028, 2.241, 10.245], [6.599, 3.22, 8.145], [0.977, 0.293, 8.059], [2.572, 4.368, 8.278], [7.797, 2.302, 11.876], [0.134, 10.235, 9.361], [1.717, 8.054, 11.162], [7.445, 9.12, 10.657], [10.41, 6.859, 5.455], [5.539, 8.323, 12.235], [3.802, 6.824, 6.632], [7.873, 2.171, 10.241], [9.294, 2.764, 6.521], [8.258, 4.702, 10.014], [5.089, 1.95, 6.249], [6.618, 7.808, 11.125], [2.665, 4.163, 9.841], [7.906, 3.385, 9.122], [2.122, 4.92, 12.291], [3.947, 0.714, 8.15], [4.444, 10.486, 13.228], [9.305, 6.053, 7.672], [0.067, 0.815, 10.582], [6.349, 5.993, 7.627], [4.584, 4.829, 11.246], [5.137, 3.301, 11.553], [7.565, 9.588, 9.121], [6.233, 4.165, 5.69], [0.654, 7.714, 12.342], [6.339, 5.727, 6.02], [6.504, 0.295, 8.895], [5.024, 0.796, 9.437], [10.33, 6.798, 13.384], [2.498, 0.951, 6.005], [7.126, 8.416, 8.102], [6.422, 2.822, 6.558], [9.533, 4.225, 5.795], [10.245, 6.359, 9.984], [5.717, 7.2, 9.92], [9.306, 7.602, 14.3], [4.578, 10.172, 10.524], [5.906, 7.376, 8.332], [1.579, 2.771, 19.401], [8.693, 2.899, 19.424], [7.24, 1.717, 18.732], [8.729, 6.942, 23.116], [5.232, 8.092, 19.468], [1.726, 8.197, 21.532], [3.503, 9.219, 19.899], [1.729, 0.222, 21.726], [3.478, 9.609, 22.015], [5.228, 8.197, 21.534], [7.003, 5.51, 17.976], [10.482, 5.793, 23.539], [3.478, 2.986, 23.487], [8.729, 5.47, 21.73], [10.478, 8.232, 23.488], [5.227, 2.946, 21.53], [6.974, 2.985, 23.486], [6.978, 8.235, 23.491], [3.48, 0.546, 23.54], [1.586, 6.589, 17.622], [3.462, 3.742, 19.691], [6.926, 9.351, 19.881], [3.479, 4.357, 22.015], [10.478, 9.607, 22.018], [2.328, 3.342, 14.72], [7.122, 6.842, 19.472], [10.479, 2.984, 23.485], [6.978, 0.545, 23.545], [1.729, 2.947, 21.53], [5.155, 6.625, 18.011], [0.008, 4.157, 19.886], [3.479, 5.795, 23.542], [3.419, 8.65, 15.818], [8.728, 8.197, 21.534], [5.23, 0.221, 21.726], [8.698, 8.187, 19.342], [5.314, 4.141, 17.864], [5.227, 5.471, 21.727], [1.538, 4.014, 17.768], [6.978, 9.608, 22.02], [1.733, 9.269, 17.789], [1.73, 6.942, 23.114], [5.352, 2.758, 19.317], [8.751, 4.262, 17.933], [6.656, 0.209, 17.43], [8.728, 0.221, 21.731], [0.848, 6.015, 14.424], [5.229, 1.692, 23.114], [3.298, 6.646, 19.558], [8.728, 1.693, 23.115], [5.228, 6.942, 23.116], [6.977, 5.796, 23.54], [4.775, 1.106, 18.423], [3.461, 10.452, 17.054], [2.046, 1.356, 18.079], [10.479, 0.545, 23.541], [1.73, 1.694, 23.113], [10.496, 6.866, 19.695], [10.444, 9.381, 19.832], [1.774, 8.033, 19.4], [6.977, 4.358, 22.015], [10.29, 1.675, 19.306], [10.48, 4.358, 22.015], [5.279, 9.119, 17.698], [6.974, 4.055, 19.902], [10.236, 3.12, 14.976], [10.447, 5.51, 18.275], [1.731, 5.472, 21.724], [0.918, 3.982, 13.548], [3.474, 8.236, 23.485], [8.728, 2.946, 21.532], [3.519, 5.348, 18.028], [3.647, 5.995, 16.081], [5.165, 7.626, 16.158], [2.563, 0.903, 15.553], [3.082, 1.626, 13.714], [0.184, 0.064, 18.086], [5.15, 0.55, 15.991], [2.143, 7.144, 15.749], [8.242, 7.883, 15.921], [7.396, 1.138, 12.925], [1.313, 2.378, 16.214], [8.474, 9.419, 17.664], [6.909, 6.38, 16.177], [10.373, 0.916, 16.361], [7.608, 0.874, 15.77], [9.008, 6.834, 17.633], [6.612, 8.849, 15.269], [6.228, 0.129, 14.356], [9.748, 5.519, 12.414], [4.372, 2.68, 12.796], [9.258, 1.366, 14.768]]}, "structure_after_r2SCAN": {"cell_angstrom": [10.5, 10.5, 29.0], "elements": "Si O O O O O O O O O Si Si O Si O O O O O Si O O Si Si Si O O Si O O O O O Si Si Si Si O O O Si O Si O O Si O Si O O O O O O O Si Si O O Si O Si Si O O Si O O O O O Si Hf Hf O Hf Hf O O O Hf O Hf O O O O O O O O O O O Hf Hf O O O O O O O O O O O Hf O O O Hf O Hf Hf O Hf O O Hf O Hf Hf O O Hf O O Hf O O Hf Hf O Hf O O O Hf O Hf O O Hf O Sc O Sc Sc O Sc Sc O Sc O O O O O O Sc O O Sc", "tags": "01001000000011111010000110011010001111010101011010101011001001100001111011121212221222222221112211222112122112121211121212221112211121211112122111111111111111111111", "positions_angstrom": [[1.001, 0.464, 6.453], [0.891, 8.942, 10.051], [0.733, 9.462, 5.826], [10.414, 1.648, 6.112], [2.828, 8.797, 11.88], [9.079, 9.995, 8.79], [3.467, 5.588, 7.665], [7.79, 6.24, 5.465], [2.524, 7.428, 5.84], [0.857, 7.606, 7.778], [3.625, 1.691, 6.917], [9.263, 5.832, 6.048], [1.388, 2.079, 12.438], [4.296, 9.427, 11.857], [6.7, 3.483, 11.986], [9.39, 2.56, 12.19], [7.788, 6.773, 11.465], [1.061, 4.887, 8.015], [10.12, 0.215, 13.09], [0.24, 6.236, 8.408], [2.949, 3.075, 7.403], [9.174, 3.035, 8.145], [0.988, 7.881, 6.176], [8.955, 5.804, 10.876], [2.96, 5.163, 11.031], [4.939, 6.402, 5.517], [7.831, 2.153, 6.087], [0.018, 1.301, 12.007], [2.475, 6.669, 10.506], [4.55, 7.909, 7.597], [5.01, 2.179, 10.288], [6.599, 3.22, 8.145], [0.977, 0.293, 8.059], [2.572, 4.368, 8.278], [7.774, 2.267, 11.834], [0.131, 10.216, 9.331], [1.662, 7.975, 11.121], [7.441, 9.121, 10.656], [10.41, 6.859, 5.455], [5.528, 8.347, 12.22], [3.802, 6.824, 6.632], [7.862, 2.156, 10.209], [9.294, 2.764, 6.521], [8.191, 4.719, 9.973], [5.089, 1.95, 6.249], [6.608, 7.812, 11.11], [2.648, 4.1, 9.835], [7.906, 3.385, 9.122], [2.071, 4.836, 12.293], [3.947, 0.714, 8.15], [4.377, 10.504, 13.035], [9.305, 6.053, 7.672], [0.093, 0.865, 10.465], [6.349, 5.993, 7.627], [4.554, 4.809, 11.235], [5.121, 3.287, 11.56], [7.565, 9.588, 9.121], [6.233, 4.165, 5.69], [0.632, 7.605, 12.317], [6.339, 5.727, 6.02], [6.504, 0.295, 8.895], [5.016, 0.769, 9.423], [10.237, 6.681, 13.281], [2.498, 0.951, 6.005], [7.126, 8.416, 8.102], [6.422, 2.822, 6.558], [9.533, 4.225, 5.795], [10.211, 6.365, 9.968], [5.701, 7.198, 9.918], [9.177, 7.509, 14.121], [4.541, 10.065, 10.404], [5.906, 7.376, 8.332], [1.272, 2.22, 19.065], [8.383, 2.388, 19.051], [6.922, 1.211, 18.42], [8.413, 6.376, 22.743], [4.915, 7.553, 19.092], [1.409, 7.63, 21.159], [3.155, 8.695, 19.511], [1.412, -0.344, 21.353], [3.162, 9.042, 21.642], [4.912, 7.63, 21.161], [6.681, 4.997, 17.575], [10.165, 5.226, 23.166], [3.162, 2.419, 23.114], [8.412, 4.904, 21.357], [10.162, 7.666, 23.115], [4.91, 2.38, 21.157], [6.658, 2.418, 23.113], [6.661, 7.669, 23.118], [3.163, -0.021, 23.167], [1.281, 6.047, 17.398], [3.151, 3.224, 19.359], [6.632, 8.817, 19.506], [3.162, 3.791, 21.642], [10.162, 9.041, 21.645], [2.2, 3.162, 14.701], [6.834, 6.313, 19.084], [10.163, 2.418, 23.112], [6.661, -0.021, 23.172], [1.412, 2.381, 21.157], [4.881, 6.111, 17.641], [-0.317, 3.609, 19.532], [3.163, 5.228, 23.17], [3.276, 8.375, 15.392], [8.411, 7.63, 21.161], [4.914, -0.345, 21.353], [8.415, 7.637, 18.997], [4.99, 3.632, 17.466], [4.911, 4.905, 21.354], [1.243, 3.485, 17.473], [6.662, 9.041, 21.647], [1.42, 8.628, 17.263], [1.414, 6.376, 22.741], [5.032, 2.276, 18.957], [8.43, 3.75, 17.56], [6.408, -0.311, 17.157], [8.411, -0.346, 21.358], [0.648, 5.863, 14.376], [4.913, 1.126, 22.741], [3.047, 6.141, 19.204], [8.412, 1.127, 22.742], [4.911, 6.376, 22.743], [6.66, 5.23, 23.167], [4.467, 0.592, 18.155], [3.245, 10.031, 16.718], [1.75, 0.763, 17.802], [10.163, -0.021, 23.168], [1.413, 1.128, 22.74], [10.163, 6.306, 19.394], [10.197, 8.835, 19.448], [1.46, 7.488, 19.035], [6.66, 3.792, 21.642], [9.961, 1.149, 18.899], [10.163, 3.792, 21.642], [4.975, 8.626, 17.372], [6.658, 3.547, 19.534], [10.09, 2.863, 14.819], [10.133, 4.98, 17.944], [1.415, 4.906, 21.351], [0.839, 3.864, 13.527], [3.158, 7.67, 23.112], [8.411, 2.38, 21.159], [3.208, 4.882, 17.629], [3.271, 5.767, 15.808], [4.899, 7.184, 15.796], [2.417, 0.607, 15.271], [3.058, 1.578, 13.6], [-0.12, -0.465, 17.682], [4.972, 0.186, 15.751], [1.813, 7.087, 15.679], [7.992, 7.487, 15.676], [7.375, 1.079, 12.863], [1.088, 1.954, 15.964], [8.261, 8.93, 17.347], [6.64, 5.953, 15.823], [10.158, 0.5, 16.022], [7.443, 0.472, 15.576], [8.748, 6.34, 17.291], [6.393, 8.515, 15.093], [6.124, -0.181, 14.159], [9.675, 5.419, 12.324], [4.365, 2.733, 12.831], [9.024, 1.137, 14.509]]}, "run_times": ["melt and quench of 2 cells with the learned potential PET-MAD, 64 runs (164 atoms): 3,988 to 5,623 s each on 4 vCPUs (AMD EPYC).", "r²SCAN relaxation, 127 runs (164 atoms): 100 to 1,087 s each on 16 vCPUs (AMD EPYC, Intel Xeon).", "HSE06 single point, 4 runs (164 atoms): 388 to 533 s each on 16 vCPUs (AMD EPYC)."]}